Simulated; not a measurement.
{"formula": "K4ScPa3Te8", "space_group": "R-3m", "property": "orbital make-up of the electronic states", "method": {"name": "r²SCAN+rVV10, with Löwdin's projections of the states", "program": "our DFT code", "known_error": "In our tests on 61 crystals, our DFT code and VASP agreed within 0.05 eV on a centre and 1 point on a share nine times in ten, but another choice of orbitals often changes a share by 10 to 60% of itself, and typically moves a centre by 0.1 eV, or by 0.3 for an early metal's d and 0.7 for a metal's p."}, "notes": ["Our DFT code projects the states on free atoms' orbitals, made orthogonal by Löwdin's method, and our own script averages over energy, so counts and shares are approximate.", "A shell's centre is the mean energy of the middle 80% of its filled states, over all its element's atoms, and its marks are the means around their 10% and 90% points. Its count includes its share of the bonds, so a formally empty shell has one too.", "Energies are from the valence-band top, and states are counted down to −12 eV, or −17 for K 3p, Sc 3d, Pa 6d, Te 5s and Te 5p. A shell may have gaps between its marks, so its centre is a mean and needn't be a level. Weight in a distant band can pull a mark far out, and the centre too.", "In reality the 5f states of Pa are much changed by spin–orbit coupling and by correlation, which are left out, so their figures are only a rough guide.", "The shares of the highest filled and the lowest empty state are means over any states that are degenerate with them. Those within 0.3 eV can differ, since a flatter band nearby can outweigh that state.", "The rest of the states lies in shells that aren't named, such as most elements' outer s, or in no orbital, as between the atoms. Most metals' empty p shells aren't projected on, so their neighbours' counts and shares take in part of that weight.", "The d shells of Sc and Pa are wide enough to take in part of the neighbours' states, so their weight in the filled states can be too high.", "These states are calculated without spin–orbit coupling, which would split Te 5p.", "The remaining notes are on the crystal's structure and ground state.", "Few compounds of Pa have been made, so a missing competing phase is likelier than usual.", "A partly filled 5f shell has several states in r²SCAN, and a calculation can end in one that is up to 0.1 eV per atom above the lowest, with another gap and another ranking of the magnetic orders.", "The ground state's band edges weren't searched for again with spin–orbit coupling, so its gap with that may be too wide. The ground state's two gaps alone don't show whether spin–orbit coupling has inverted the bands.", "r²SCAN+rVV10 can choose the wrong magnetic order, or give one to a crystal that really has none."], "caution": "The crystal's structure or ground state is in some doubt; see the notes after the results.", "structure": {"cell": {"a": 8.775, "c": 24.845}, "sites": [["K", "3a", 0, 0, 0], ["K", "9e", 0.5, 0, 0], ["Sc", "3b", 0, 0, 0.5], ["Pa", "9d", 0.5, 0, 0.5], ["Te", "6c", 0, 0, 0.241], ["Te", "18h", 0.1596, 0.8404, 0.5709]], "relaxed_in": "r²SCAN+rVV10", "starting_structure": "a calculated one from the Alexandria database"}, "values": {"filled_shells": {"K 3p": {"electrons_per_atom": 6.0, "centre_eV": -15.27, "lower_mark_eV": -15.6, "upper_mark_eV": -15.1}, "Sc 3d": {"electrons_per_atom": 1.7, "centre_eV": -3.02, "lower_mark_eV": null, "upper_mark_eV": -0.6}, "Pa 6d": {"electrons_per_atom": 2.6, "centre_eV": null, "lower_mark_eV": null, "upper_mark_eV": -0.3}, "Pa 5f": {"electrons_per_atom": 1.9, "centre_eV": -0.76, "lower_mark_eV": -3.0, "upper_mark_eV": -0.2}, "Te 5s": {"electrons_per_atom": 1.7, "centre_eV": -11.59, "lower_mark_eV": -12.0, "upper_mark_eV": -10.9}, "Te 5p": {"electrons_per_atom": 4.6, "centre_eV": -3.23, "lower_mark_eV": -4.4, "upper_mark_eV": -2.3}}, "shares_within_0.3_eV_of_the_valence_band_top_percent": {"Pa 5f": 65, "Pa 6d": 23, "Sc 3d": 4, "Te 5p": 4, "the rest": 4}, "shares_within_0.3_eV_of_the_conduction_band_bottom_percent": {"Sc 3d": 36, "Pa 5f": 33, "Pa 6d": 20, "Te 5p": 5, "the rest": 6}, "shares_of_the_highest_filled_state_percent": {"Pa 6d": 62, "Pa 5f": 19, "Te 5p": 9, "Te 5s": 1, "Sc 3d": 1, "the rest": 8}, "shares_of_the_lowest_empty_state_percent": {"Sc 3d": 37, "Pa 5f": 27, "Pa 6d": 23, "Te 5p": 4, "the rest": 8}}, "ground_state": {"method": "r²SCAN+rVV10", "program": "our DFT code", "energy_above_hull_meV_per_atom": 14, "magnetic_order": "antiferromagnetic"}, "notes_on_the_results": {"notes": ["Part of Pa 6d lies far down, among the s bands, which pull its lower mark down to −10.4 eV, and can pull its centre too, which comes out at −3.73 eV, so neither is given as a value.", "Part of Sc 3d lies far down, among the s bands, which pull its lower mark down to −6.8 eV, so that isn't given as a value.", "The highest energy at which K 3p holds most of the states is −15.13 eV, and the next band begins 2.70 eV above that.", "The remaining notes are on the crystal's structure and ground state.", "The ground state's moments on protactinium are the spins alone, without the orbital moments that spin–orbit coupling brings. The real moments on protactinium, and their order, may be quite different, or they may vanish.", "In r²SCAN+rVV10, a gap as narrow as this crystal's is often half the real one, or less."]}, "run_times": {"this_property": ["Our DFT code, r²SCAN+rVV10 single point with density of states (32 atoms, 4×4×4 k-mesh, 8×8×8 k-mesh for the density of states, spin-polarised): 6.0 min on 16 vCPUs (Intel Xeon)."]}}